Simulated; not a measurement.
{"formula": "RbNa2H3", "space_group": "Immm", "property": "effective masses", "method": {"name": "r²SCAN without spin–orbit coupling or phonons, as the bare bands' conductivity masses, averaged over each edge's carriers at 300 K", "program": "The DFT code and BoltzTraP2 26.3.1", "known_error": "In our tests against HSE06 with spin–orbit coupling, r²SCAN's mean masses were 8% off for the electrons of 12 semiconductors and 13% off for the holes of nine, which were mostly too light."}, "notes": ["A carrier's mass is the harmonic mean over directions.", "The distance to the next band is the least at one k-point, among the states within 0.1 eV of the edge.", "Coordinates of k are in the reciprocal axes of the conventional cell.", "The remaining notes are on the crystal's structure and ground state.", "The gap in r²SCAN is typically 20 to 30% too narrow, by our tests."], "values": {"electron_mass_mₑ": 0.78, "electron_masses_by_direction_mₑ": {"along a": 0.5, "along b": 0.85, "along c": 1.6}, "electron_density_of_states_mass_mₑ": 1.5, "effective_density_of_conduction_states_at_300_K_per_cm3": 4.5e+19, "conduction_bottom_at": "zone-boundary point k = (0.5, 0, 0.5)", "distance_to_the_next_conduction_band_eV": 1.73, "hole_mass_mₑ": 2.0, "hole_masses_by_direction_mₑ": {"along b": 0.93, "along a": 3.0, "along c": 8.9}, "hole_density_of_states_mass_mₑ": 2.7, "effective_density_of_valence_states_at_300_K_per_cm3": 1.1e+20, "valence_top_at": "Γ", "distance_to_the_next_valence_band_eV": 0.72}, "structure": {"cell": {"a": 3.874, "b": 4.756, "c": 11.942}, "sites": [["Rb", "2a", 0, 0, 0], ["Na", "4i", 0, 0, 0.3109], ["H", "2c", 0.5, 0.5, 0], ["H", "4j", 0.5, 0, 0.2051]], "relaxed_in": "r²SCAN", "starting_structure": "a calculated one, made by putting other elements into a structure from the Materials Project or the Crystallography Open Database and relaxing it with the learned potential PET-OMat"}, "ground_state": {"method": "r²SCAN", "program": "dft", "energy_above_hull_meV_per_atom": 14, "magnetic_order": "none"}, "run_times": {"this_property": ["r²SCAN single point with band energies, 6 runs (6 atoms, 80 k-points): from 4 s (bands at 63 k-points) to 13 s (bands at 260 k-points) on 4 vCPUs (Intel Xeon), summing to 52 s.", "BoltzTraP2, band interpolation and Boltzmann transport (6 atoms, 2 bands, 661 irreducible k-points): 33 s on 4 vCPUs (Intel Xeon).", "Together these used 5.7 vCPU-minutes."]}}